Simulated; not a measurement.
{"film": "amorphous In–Ga–Zn oxide (In:Ga:Zn = 3:1:1)", "defect": "one added O", "method": "Plane-wave PAW DFT in our DFT code, at the one k-point (¼, ¼, ¼) and at the film's own fixed lattice. r²SCAN found the structures, with the middle of a smooth cutoff at 330 eV in the searches and then at 540 eV. HSE06, DD-PBE0 and HISS are single points at those structures, at 510 eV. DD-PBE0 has 1/ε∞ = 0.26 of exact exchange, by the film's calculated ε∞, and HISS is a double range-separated hybrid. An even number of electrons was relaxed without spin, and then tested for a lower magnetic state in r²SCAN, but in the hybrids only at a peroxide's saddles with a narrow gap. \"HSE06, relaxed\" is no single point, but has each structure converged again in HSE06. At each charge DFT relaxed starting structures about the site. Where a first round of those gave a form of the wanted sort, with an even number of electrons, a learned potential proposed more. The lowest form of that sort was taken, which needn't be the lowest in the cell. Where hops were searched, it then settled, step by step, into any lower minimum that it reaches with its charge kept, either over less than 0.2 eV or, if that minimum is no hop away, by a way no higher than its lowest hop. The film wasn't annealed about it. At −2 the added O is an oxide ion like the rest, and is taken to be the one that is left over when all O are matched to the perfect film's sites by the least movement. At 0 two O are bonded, as a peroxide. The first starts lay within about 3.5 Å of the chosen O, and were followed wherever they relaxed to. The charge −1, which has one hole within 4.2 Å of the added O, was searched from their forms. A single hole counts as trapped if two atoms have at least 0.45 of its spin in r²SCAN, by Hirshfeld's moments. r²SCAN tends to spread a hole, and to distort the film too little about it. It may find none where a hybrid would, and the hybrids' single points may bind one too weakly. That, or a missed form, would make the correlation energy U too low. So a hole was also relaxed in HSE06 directly, with the metals pushed back from one O near the defect, and the spin set there. It began from r²SCAN's lowest minimum, or from the form with no hole, and r²SCAN's starts may include its result. In \"HSE06, relaxed\", levels and comparisons between sites take the lower of the two forms, unless that hole went over 4.2 Å away. Where it's over 0.1 eV the lower, those comparisons leave out the other methods' values that involve this charge, as a film's means always do. They leave out those values in every method where HSE06's hole didn't stay at the defect, and r²SCAN's lies over 0.2 eV above one that spread or went elsewhere. A formation energy has the Fermi level at the same method's conduction edge, counts O from ½O₂ at rest, and has Kumagai and Oba's correction for a charge's images. A level (q/q′) is the Fermi level at which those charges' lowest forms tie. Unless they say otherwise, levels are counted from the same method's conduction edge in the perfect cell, with its atoms at rest, so a positive one is in the band. The valence edge is that cell's highest filled level, and a level under it means that the holes would rather be in the band. Two charges' forms may lie at different places, and what is calculated from both then includes the energy of that move. A site that has no such form, as one that traps nothing, has no value. Two sites that lead to one form count once. Each quantity is over the sites that have it in all the methods shown, if there are at least four, and a method that lacks over a fifth of its sites isn't shown. Any groups are by the metals about the defect's anion, or for a level or a filling about the O that was taken out.", "film's_making": "The film is modelled by 8 cubic, periodic and stoichiometric cells of 168 atoms, with no surface and no hydrogen of their own. A learned potential cooled each from a melt, at 10 K/ps from 1,900 to 700 K, at no pressure. r²SCAN relaxed the cells to zero pressure, though a cube keeps a shear stress of about 1 GPa, and aged them: it put a vacancy (neutral, and +2) or a proton at each O, or a hydride beside each metal atom, relaxed, undid that and relaxed again, and kept any form that was over 0.04 eV lower with no O–O or metal–metal bond. A wider search can still find lower ones. A sputtered or ALD film isn't made so, and its structure may differ.", "known_errors": {"levels": "At 30 sites of ten such defects in three compositions, r²SCAN's search was repeated with up to twice the starts and other random shakes. Of their 55 forms, 51 kept their energy within 0.05 eV. The other four differed by 0.3 to 0.5 eV (20 to 35% of r²SCAN's mean gap), two each way, so a search can miss a lower form. In cells four times as large, relaxed again in r²SCAN at the lower cutoff and with no new search, 55 formation energies moved by 0.13 eV, and 39 levels by 0.12 (root mean squares; both about 9% of that gap). Those of charged added O, of two holes and of two trapped electrons moved by up to 0.5. At the same structures, 16 r²SCAN levels differed in VASP by 0.04 eV, and 47 formation energies by 0.08 (root mean squares; 3 and 6% of that gap). From each method's conduction edge, 27 two-electron levels of added O, and of N, F or Cl in an O's place, lay on average 0.60 eV higher in r²SCAN than in the RPA with G₀W₀'s edge, and 0.42 higher in HSE06 (20 and 14% of G₀W₀'s gap). DD-PBE0's and HISS's differed from the RPA's by 2 and 4% of it (root mean squares)."}, "lab_check": {"levels": "No energy or level of this defect in an amorphous film was compared with a measurement, so those and their trends with composition are unchecked. We found no sound measured energy of a peroxide of In, Ga or Zn. In crystals, the enthalpies of making Li₂O₂, SrO₂ and BaO₂ from their metals' oxides and O₂ were compared with measured ones, at 298 K and with r²SCAN's harmonic modes. HSE06's were too high by 0.29 eV for each added O (a root mean square; 49% of their size), which misses our bar of 0.2 eV, DD-PBE0's by 49%, HISS's by 41% and r²SCAN's by 27%. HSE06's changes between metals were off by 17% of the measured changes, within our bar of 50%. HSE06's gap of amorphous InGaZnO₄ is 21% under measured ones, and DD-PBE0's and HISS's are 8 to 9% over."}, "density_g/cm³": 6.27, "sites": "16 in 8 cells, each an O that was chosen at random, apart from its cell's others", "of_which_had_their_hops_searched,_and_so_could_settle_lower": 16, "mean_gap_eV": {"r²SCAN": 1.16, "HSE06": 2.22, "DD-PBE0": 3.0, "HISS": 3.12, "HSE06, relaxed": 2.3}, "sites_with_a_form_from_r²SCAN's_search,_by_charge": {"0": 16, "−1": 16, "−2": 16}, "sites_with_both_even_charges,_by_the_stablest_at_the_conduction_edge": {"r²SCAN": {"−2": 16}, "HSE06": {"−2": 16}, "DD-PBE0": {"−2": 16}, "HISS": {"−2": 16}, "HSE06, relaxed": {"−2": 16}}, "the level (0/−2) from the conduction edge, in eV": {"sites": 16, "mean": {"r²SCAN": -0.51, "HSE06": -0.63, "DD-PBE0": -0.97, "HISS": -1.03, "HSE06, relaxed": -0.67}, "standard_deviation": {"r²SCAN": 0.19, "HSE06": 0.21, "DD-PBE0": 0.21, "HISS": 0.25, "HSE06, relaxed": 0.21}, "least": {"HSE06": -0.93, "DD-PBE0": -1.29, "HISS": -1.46, "HSE06, relaxed": -0.96}, "most": {"r²SCAN": -0.11, "HSE06": -0.22, "DD-PBE0": -0.56, "HISS": -0.59, "HSE06, relaxed": -0.26}}, "the level (0/−1) from the conduction edge, in eV": {"sites": 16, "mean": {"HSE06, relaxed": -0.23}, "standard_deviation": {"HSE06, relaxed": 0.31}, "least": {"HSE06, relaxed": -0.72}, "most": {"HSE06, relaxed": 0.27}}, "the level (−1/−2) from the conduction edge, in eV": {"sites": 16, "mean": {"HSE06, relaxed": -1.1}, "standard_deviation": {"HSE06, relaxed": 0.27}, "least": {"HSE06, relaxed": -1.52}, "most": {"HSE06, relaxed": -0.5}}, "the level (0/−2) over the valence edge, in eV": {"sites": 16, "mean": {"r²SCAN": 0.65, "HSE06": 1.59, "DD-PBE0": 2.03, "HISS": 2.09, "HSE06, relaxed": 1.63}, "standard_deviation": {"r²SCAN": 0.17, "HSE06": 0.18, "DD-PBE0": 0.19, "HISS": 0.23, "HSE06, relaxed": 0.17}, "least": {"HSE06": 1.36, "DD-PBE0": 1.8, "HISS": 1.75, "HSE06, relaxed": 1.43}, "most": {"r²SCAN": 0.96, "HSE06": 1.95, "DD-PBE0": 2.4, "HISS": 2.48, "HSE06, relaxed": 1.98}}, "the level (0/−1) over the valence edge, in eV": {"sites": 16, "mean": {"HSE06, relaxed": 2.07}, "standard_deviation": {"HSE06, relaxed": 0.31}, "least": {"HSE06, relaxed": 1.6}, "most": {"HSE06, relaxed": 2.55}}, "the level (−1/−2) over the valence edge, in eV": {"sites": 16, "mean": {"HSE06, relaxed": 1.19}, "standard_deviation": {"HSE06, relaxed": 0.23}, "least": {"HSE06, relaxed": 0.86}, "most": {"HSE06, relaxed": 1.57}}, "the correlation energy U, which is the second electron's level less the first's, in eV": {"sites": 16, "mean": {"HSE06, relaxed": -0.88}, "standard_deviation": {"HSE06, relaxed": 0.41}, "least": {"HSE06, relaxed": -1.51}, "most": {"HSE06, relaxed": -0.17}}, "the formation energy at charge 0, in eV": {"sites": 16, "mean": {"r²SCAN": 0.64, "HSE06": 0.79, "HISS": 0.66}, "standard_deviation": {"r²SCAN": 0.24, "HSE06": 0.23, "DD-PBE0": 0.23, "HISS": 0.26, "HSE06, relaxed": 0.23}, "least": {"r²SCAN": 0.22, "HSE06": 0.41, "HISS": 0.27}, "most": {"r²SCAN": 0.92, "HSE06": 1.09, "DD-PBE0": 1.09, "HISS": 1.12, "HSE06, relaxed": 1.07}}, "the formation energy at charge −1, in eV": {"sites": 16, "mean": {"HSE06, relaxed": 0.56}, "standard_deviation": {"HSE06, relaxed": 0.24}, "least": {"HSE06, relaxed": 0.08}, "most": {"HSE06, relaxed": 1.16}}, "the formation energy at charge −2, in eV": {"sites": 16, "mean": {"DD-PBE0": -1.16, "HISS": -1.41, "HSE06, relaxed": -0.55}, "most": {"r²SCAN": 0.1, "HSE06": 0.14, "DD-PBE0": -0.54, "HISS": -0.61, "HSE06, relaxed": 0.05}, "HSE06's_mean_by_the_metals": {"In2Ga": "-0.65 at 4 sites", "In2GaZn": "-0.32 at 3 sites", "In3": "-0.55 at 4 sites"}}}